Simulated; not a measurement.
{"formula": "Co2Ni6Cu3", "space_group": "R-3m", "property": "plasma frequency and Fermi velocity", "method": {"name": "r²SCAN", "program": "The DFT code and BoltzTraP2 26.3.1", "known_error": "In our tests on 28 metals, its plasma frequencies missed the measured ones by 13% in the median and were mostly too high, most of all in the magnets Fe and FeSn, at 1.7 and 2.6 times the measured."}, "notes": ["BoltzTraP2 interpolated the bands from 484 irreducible k-points. The sums over the Fermi surface are at 300 K, without spin–orbit coupling. The plasma frequency is Drude's, unscreened. All electrons are taken to have one mean free path λ, which isn't calculated. Correlations that make electrons heavier are left out.", "These are the figures of the magnetic order that is given, and can change much with that order.", "The remaining notes are on the crystal's structure and ground state.", "r²SCAN puts the magnetic metals Cr, Fe and Co too low in energy beside many of their compounds, so one that has been made can seem unstable, most of all where that element is among its competing phases.", "r²SCAN can give a metal moments that are too large, or that the real one lacks, and can choose the wrong order."], "caution": "The crystal's structure or ground state is in some doubt; see the notes after the results.", "values": {"plasma_frequency_eV": 6.42, "rms_fermi_velocity_1e5_m_per_s": 4.72, "resistivity_times_mean_free_path_1e-16_ohm_m2": 6.54, "lowest_plasma_frequency_eV": 5.05, "highest_plasma_frequency_eV": 7.01, "resistivity_times_mean_free_path_along_best_axis_1e-16_ohm_m2": 5.16, "resistivity_times_mean_free_path_along_worst_axis_1e-16_ohm_m2": 14.0, "spin_polarisation_of_current_percent": 36}, "structure": {"cell": {"a": 2.469, "c": 67.196}, "sites": [["Co", "6c", 0, 0, 0.4549], ["Ni", "6c", 0, 0, 0.0918], ["Ni", "6c", 0, 0, 0.1818], ["Ni", "6c", 0, 0, 0.3638], ["Cu", "3a", 0, 0, 0], ["Cu", "6c", 0, 0, 0.2724]], "relaxed_in": "r²SCAN", "starting_structure": "a calculated one from the Alexandria database"}, "ground_state": {"method": "r²SCAN", "program": "dft", "energy_above_hull_meV_per_atom": 34, "magnetic_order": "ferromagnetic", "kind_of_order_is_decided_in_this_method": false}, "notes_on_the_results": {"notes": ["The plasma frequency is 7.01 eV in the ab plane and 5.05 along c, with a root mean square of 6.42.", "The resistivity times λ is 5.16 × 10⁻¹⁶ Ω m² in the ab plane and 14.0 along c, with a harmonic mean of 6.54.", "The mean plasma frequency is 5.29 eV for the majority spin and 3.65 eV for the minority spin, which add in squares. In these sums the two spins have 0.16 and 0.60 states per eV and atom, with root-mean-square velocities of 8.45 and 3.01 × 10⁵ m/s. With one relaxation time, the current's spin polarisation is 36%, in favour of the majority spin.", "The remaining notes are on the crystal's structure and ground state.", "The magnetic order is undecided, since the lowest states are too close to rank with confidence."]}, "run_times": {"this_property": ["r²SCAN single point with band energies, 4 runs (11 atoms, 800 k-points, spin-polarised): from 30 s (bands at 80 k-points) to 64 s (bands at 320 k-points) on 16 vCPUs, summing to 3.1 min.", "r²SCAN single point with band energies (11 atoms, 800 k-points, bands at 176 k-points, spin-polarised): 52 s on 4 vCPUs (AMD EPYC 9R45).", "r²SCAN single point with band energies (11 atoms, 800 k-points, bands at 320 k-points, spin-polarised): 4 s on one H100 GPU.", "BoltzTraP2, band interpolation and Boltzmann transport, 3 runs (11 atoms, 33 bands): from 62 s (484 irreducible k-points) to 73 s (176 irreducible k-points) on 4 vCPUs (AMD EPYC), summing to 3.3 min.", "Together these used 66 vCPU-minutes and 4 s of an H100."]}}